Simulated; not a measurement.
{"formula": "Sr2ZnTe3", "space_group": "Pnma", "property": "relaxed structure and formation energy", "method": {"name": "r²SCAN+rVV10", "program": "dft"}, "notes": ["A learned potential took the relaxation's first steps, and DFT finished it. No distortion of lower symmetry was looked for, except any that an order of spins or orbitals brings, so the crystal may be unstable against one.", "The values with spin–orbit coupling rest on a further run, with no atom moved. All the others leave it out.", "The hull is built from a list of measured and predicted phases of these elements, in the same method. Most of those were relaxed by a learned potential and then loosely by DFT, which in a few left the potential's cell as it was.", "A label such as Sr1 counts that element's sites, in the structure's order.", "The formation energy is relative to fcc Sr (ferromagnetic in r²SCAN+rVV10, unlike the real metal; the moments lower that metal by about 8 meV per Sr atom), hcp Zn and trigonal Te.", "Our list of phases has no other structure of this formula, so none was compared.", "The gap in r²SCAN+rVV10 is typically 20 to 30% too narrow, by our tests.", "With spin–orbit coupling a gap in r²SCAN+rVV10 is usually too narrow, so it needn't be nearer the real one than the gap without."], "caution": "Some of these results are doubtful; see the notes after them.", "values": {"formation_energy_eV_per_atom": -1.47, "energy_above_hull_meV_per_atom": 68, "cohesive_energy_eV_per_atom": 3.65, "band_gap_eV": 1.79, "gap_is_direct": true, "least_direct_gap_eV": 1.79, "density_g_per_cm3": 5.32, "volume_Å3_per_atom": 32.41, "magnetic_order": "none", "formation_energy_with_spin_orbit_eV_per_atom": -1.462, "band_gap_with_spin_orbit_eV": 1.57, "least_direct_gap_with_spin_orbit_eV": 1.57, "dimensions_of_bonding": 3, "is_polar": false, "nearest_neighbours_Å": {"Zn–Te": 2.63, "Sr–Te": 3.27}, "neighbours": {"Sr1": "7 Te (4 at 3.37, 2 at 3.47 and 1 at 3.50 Å)", "Sr2": "7 Te at 3.27 to 3.55 Å", "Zn": "4 Te (1 at 2.63, 1 at 2.64 and 2 at 2.70 Å) [ZnTe₄ tetrahedron]", "Te1": "2 Zn at 2.70 Å (112° apart) and 4 Sr (2 at 3.39, 1 at 3.49 and 1 at 3.50 Å)", "Te2": "1 Zn at 2.64 Å and 5 Sr (4 at 3.37 and 1 at 3.40 Å)", "Te3": "1 Zn at 2.63 Å and 5 Sr (2 at 3.27, 2 at 3.47 and 1 at 3.55 Å)"}, "shortest_distances_of_other_pairs_Å": {"Sr–Zn": 3.8}, "lowest_mixture_of_other_formulas": [{"formula": "SrTe", "space_group": "Fm-3m", "share_of_atoms": 0.667, "formation_energy_eV_per_atom": -2.04, "structure_is_from": "the Materials Project"}, {"formula": "ZnTe", "space_group": "F-43m", "share_of_atoms": 0.333, "formation_energy_eV_per_atom": -0.534, "structure_is_from": "the Materials Project"}], "energy_above_that_mixture_meV_per_atom": 68}, "structure": {"cell": {"a": 9.465, "b": 4.485, "c": 18.322}, "sites": [["Sr", "4c", 0.0751, 0.25, 0.2132], ["Sr", "4c", 0.2523, 0.25, 0.9608], ["Zn", "4c", 0.1364, 0.25, 0.6366], ["Te", "4c", 0.005, 0.25, 0.4005], ["Te", "4c", 0.1905, 0.25, 0.7781], ["Te", "4c", 0.3823, 0.25, 0.5702]], "relaxed_in": "r²SCAN+rVV10", "before_relaxation": {"source": "a calculated one from the Alexandria database", "space_group": "Pnma", "cell": {"a": 9.594, "b": 4.533, "c": 18.49}, "sites": [["Sr", "4c", 0.0756, 0.25, 0.2139], ["Sr", "4c", 0.2539, 0.25, 0.9624], ["Zn", "4c", 0.1365, 0.25, 0.6368], ["Te", "4c", 0.0061, 0.25, 0.4005], ["Te", "4c", 0.1893, 0.25, 0.7787], ["Te", "4c", 0.382, 0.25, 0.5702]]}}, "notes_on_the_results": {"notes": ["Through its 7 Te, Sr1 shares faces with 2 Sr, edges with 7 Sr and 4 Zn, and corners with 7 Sr. Through its 7 Te, Sr2 shares edges with 11 Sr and 3 Zn, and corners with 3 Sr and 4 Zn. Through its 4 Te, Zn shares edges with 7 Sr, and corners with 4 Sr and 2 Zn (Zn–Te–Zn 112°).", "No moments survive from a start with parallel spins.", "The band gap is direct, at Γ.", "Its band edges weren't searched for again with spin–orbit coupling, so its gap with that may be too wide."], "on_the_method": {"known_error": "On compounds with a large volume per atom in our tests, it missed measured formation enthalpies by 0.06 eV per atom and volumes by 1.7% on average. Its competing phases and elements may have used any of our builds. Put on one zero, their energies agreed within 0.13 meV per atom in nine of ten, but about one magnetic run in fifty ended in another state."}}, "run_times": {"relaxation_and_ground_state": ["The learned potential PET-MAD, first guess at the structure, which DFT may not use (24 atoms): 15 s on 4 vCPUs (AMD EPYC).", "r²SCAN+rVV10 single point, 2 runs (24 atoms, 12 k-points): 14 s and 31 s (spin-polarised) on 4 vCPUs (AMD EPYC).", "r²SCAN+rVV10 single point (24 atoms, 60 k-points): 16 s on 16 vCPUs (AMD EPYC).", "r²SCAN+rVV10 relaxation (24 atoms, 12 k-points, 5 steps): 16 s on 16 vCPUs (AMD EPYC).", "r²SCAN+rVV10 single point with band energies (24 atoms, 12 k-points, bands at 32 k-points): 22 s on 16 vCPUs (AMD EPYC).", "r²SCAN+rVV10 single point with band energies (24 atoms, 12 k-points, bands at 4 k-points): 16 s on 4 vCPUs (AMD EPYC).", "r²SCAN+rVV10+SOC single point with band energies (24 atoms, 12 k-points, bands at 11 k-points): 37 s on 16 vCPUs (AMD EPYC).", "Together these used 29 vCPU-minutes."]}}